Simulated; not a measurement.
{"formula": "N2H9InP2O8", "space_group": "Fdd2", "property": "orbital make-up of the electronic states", "method": {"name": "r²SCAN, with Löwdin's projections of the states", "program": "our DFT code", "known_error": "In our tests on 61 crystals, our DFT code and VASP agreed within 0.05 eV on a centre and 1 point on a share nine times in ten, but another choice of orbitals often changes a share by 10 to 60% of itself, and typically moves a centre by 0.1 eV, or by 0.3 for an early metal's d and 0.7 for a metal's p."}, "notes": ["Our DFT code projects the states on free atoms' orbitals, made orthogonal by Löwdin's method, and our own script averages over energy, so counts and shares are approximate.", "A shell's centre is the mean energy of the middle 80% of its filled states, over all its element's atoms, and its marks are the means around their 10% and 90% points. Its count includes its share of the bonds, so a formally empty shell has one too.", "What a shell has below the lowest energy that is counted, as in the 2s bands of N, O and F, is left out, so its count can be short.", "Energies are from the valence-band top, and states are counted down to −12 eV, or −17 for In 5s. A shell may have gaps between its marks, so its centre is a mean and needn't be a level. Weight in a distant band can pull a mark far out, and the centre too.", "The shares of the highest filled and the lowest empty state are means over any states that are degenerate with them. Those within 0.3 eV can differ, since a flatter band nearby can outweigh that state.", "The rest of the states lies in shells that aren't named, such as most elements' outer s, or in no orbital, as between the atoms.", "These states are calculated without spin–orbit coupling, which would split In 5p.", "The remaining notes are on the crystal's structure and ground state.", "The gap in r²SCAN is typically 20 to 30% too narrow, by our tests."], "structure": {"cell": {"a": 9.055, "b": 17.662, "c": 9.842}, "sites": [["N", "16b", 0.0759, 0.101, 0], ["H", "8a", 0, 0, 0.7196], ["H", "16b", 0.0233, 0.3743, 0.5242], ["H", "16b", 0.0739, 0.0763, 0.905], ["H", "16b", 0.1606, 0.1395, -0.0059], ["H", "16b", 0.1474, 0.3107, 0.3232], ["In", "8a", 0, 0, 0.3567], ["P", "16b", 0.0339, 0.2989, 0.8758], ["O", "16b", 0.019, 0.1218, 0.3393], ["O", "16b", 0.0775, 0.2522, 0.751], ["O", "16b", 0.0806, 0.0538, 0.7248], ["O", "16b", 0.0905, 0.247, 0.4444]], "relaxed_in": "r²SCAN", "starting_structure": "a calculated one from the Materials Project"}, "values": {"filled_shells": {"N 2p": {"electrons_per_atom": 4.2, "centre_eV": -6.96, "lower_mark_eV": -7.6, "upper_mark_eV": -4.4}, "H 1s": {"electrons_per_atom": 0.4, "centre_eV": -7.16, "lower_mark_eV": -8.1, "upper_mark_eV": -6.1}, "In 5s": {"electrons_per_atom": 0.5, "centre_eV": -6.38, "lower_mark_eV": -8.5, "upper_mark_eV": -2.6}, "In 5p": {"electrons_per_atom": 0.8, "centre_eV": -4.56, "lower_mark_eV": -7.3, "upper_mark_eV": -1.7}, "P 3p": {"electrons_per_atom": 1.1, "centre_eV": -4.66, "lower_mark_eV": -7.0, "upper_mark_eV": -2.4}, "O 2p": {"electrons_per_atom": 5.0, "centre_eV": -2.44, "lower_mark_eV": -6.4, "upper_mark_eV": -0.3}}, "shares_within_0.3_eV_of_the_valence_band_top_percent": {"O 2p": 97, "N 2p": 1, "the rest": 1}, "shares_within_0.3_eV_of_the_conduction_band_bottom_percent": {"In 5s": 45, "H 1s": 11, "O 2p": 5, "P 3p": 2, "In 5p": 1, "the rest": 36}, "shares_of_the_highest_filled_state_percent": {"O 2p": 98, "the rest": 1}, "shares_of_the_lowest_empty_state_percent": {"In 5s": 45, "H 1s": 12, "O 2p": 3, "P 3p": 2, "the rest": 38}}, "ground_state": {"method": "r²SCAN", "program": "our DFT code", "energy_above_hull_meV_per_atom": 0, "magnetic_order": "none"}, "run_times": {"this_property": ["Our DFT code, r²SCAN single point with density of states (44 atoms, 4×4×4 k-mesh, 9×9×9 k-mesh for the density of states): 1.8 min on 16 vCPUs (AMD EPYC)."]}}